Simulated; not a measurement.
{"title": "Diffusion of Y through Ru₂Al₃, by Al vacancies", "series": ["Guests in Ru₂Al₃, on the Al site", "Y in intermetallic compounds, on a host atom's site"], "method": "Plane-wave PAW DFT in our DFT code, in a neutral periodic cell of the ideal crystal, of fixed size, at 0 K, with no zero-point energy or spin–orbit coupling. The learned potential PET-MAD-S 1.6 proposed starting structures, and gives none of the values. r²SCAN relaxed them with quicker settings: a 2×2×2 k-mesh, a smearing of 0.2 eV, coarser grids, larger cores for a host's late metals, and plane waves that fade out around 390 eV. r²SCAN's energies are single points at those structures, on a 5×5×5 mesh (interpolated from a coarser one) with that cutoff at 450 eV and a search for lower electronic and magnetic states, and are extrapolated from a smearing of 0.1 eV to none. PBEsol, RPBE and optB86b-vdW gave single points on the coarse mesh, with spin only where r²SCAN has moments and with those structures stretched to each one's own lattice, and take r²SCAN's correction for the mesh.", "search": "The potential found 19 forms and tried 77 paths between them. r²SCAN then made 25 relaxations, screened the saddles that could matter by single points, and made 6 climbing-image elastic bands, from bent starts. No saddle's vibrations were calculated. The search allows one vacancy, within 5.0 Å of the guest, and at most one host atom on a wrong site, so it leaves out clusters of vacancies. This is diffusion through the perfect lattice, while in a real film grain boundaries are often much faster.", "definitions": "The migration barrier is the highest saddle of the lowest path found on which the guest can travel without end, over the defect's lowest form. The pair has to travel as a whole, so the vacancy must also get round the guest, or leave it and come back. A binding energy is positive where the two attract. The activation energies are the highest saddle over the lone guest on its site, with and without the cost of making the vacancy, and hold at low temperature while few guests are paired. But where a vacancy costs less than the binding energy, most guests on these sites are paired in equilibrium, so the one with equilibrium vacancies counts from the pair, and equals the migration barrier. Clusters aren't allowed for. A guest that prefers another sort of site has to pay that difference too. A removed host atom goes to a reservoir at either of two limits. Each is where the host meets that pure element (hexagonal close-packed Ru; face-centred cubic Al) or, if that comes first, where the other element's vacancies cost nothing. Each method has its own limits, which are named as in r²SCAN. These are outer bounds, which ignore antisites, the host's other compounds and any that the guest would form. A relaxation volume is by how much the defect would swell the crystal at a fixed shape (which the bulk modulus also assumes), and directions are on the conventional cell's three axes.", "known_errors": "Against measurements, the main method's activation energies with equilibrium vacancies, taken at a pure element's chemical potential or midway between the two and not at these records' narrower limits, were 51% off on average (2.25 eV, and at worst 101% too high, for Mo in MoSi₂) for 10 cases in TiC, ZrC, NbC, NiAl, MoSi₂, TiSi₂, CoSi₂ and TiN, and 9 were too high. That misses our mark for the values. The other functionals erred alike. The cell's size and the search's limits explain a part. The rest, which wasn't tested, is probably that real samples are off stoichiometry, and diffuse by clusters of defects or along boundaries. So diffusion in a real film may be many decades faster. The barrier wasn't checked apart from the other terms. In tests, a final mesh 1.6 times as dense moved 9 barriers by 0.01 eV on average (0.4% of their size, and 0.03 eV at most), and 21 vacancies' formation energies by 0.03 eV on average (1.4% of their size, and 0.13 eV at most). Cells of twice the size moved 14 barriers by 0.09 eV on average (3.0% of their size, and 0.39 eV at most), and 12 vacancies' formation energies by 0.07 eV on average (2.3% of their size, and 0.29 eV at most). VASP in our DFT code's place moved 7 barriers by 0.01 eV on average (0.3% of their size, and 0.02 eV at most), and 4 vacancies' formation energies by 0.01 eV on average (0.3% of their size, and 0.02 eV at most). The search can miss a lower path or form. Of 53 routes that a test searched again, twice as hard and with other potentials, 4 ended with a saddle or a resting form over 0.1 eV lower, and 2 with one that much higher, by up to 23% of the barrier. Binding energies are less sure in proportion. The denser mesh moved 7 of them by 0.03 eV on average (9% of their size, and 0.06 eV at most), and the larger cells moved 10 by 0.04 eV (10%, and 0.14 eV at most).", "doubts": ["Some of these results are doubtful; see the notes after them."], "host": {"name": "Ru₂Al₃", "structure": "Os₂Al₃ type", "space_group": "I4/mmm (139)", "r²SCAN lattice constants, Å": [3.077, 3.077, 14.287], "r²SCAN bulk modulus, GPa": 194, "supercell": "125 sites, at least 13.01 Å from their images", "formation energy, eV per atom": {"r²SCAN": -0.77, "PBEsol": -0.67, "RPBE": -0.67, "optB86b-vdW": -0.67}, "r²SCAN mean Bader charges, e": {"Ru": -2.96, "Al": 1.98}, "r²SCAN chemical potentials, in eV from the pure elements'": {"Ru-rich": {"Ru": 0.0, "Al": -1.28}, "Al-rich": {"Ru": -1.91, "Al": 0.0}}}, "values": {"migration barrier, eV": {"r²SCAN": 1.83, "PBEsol": 1.64, "RPBE": 1.58, "optB86b-vdW": 1.58}, "vacancy's formation energy, eV": {"against pure Al": {"r²SCAN": 3.28, "PBEsol": 3.15, "RPBE": 2.89, "optB86b-vdW": 2.98}, "Ru-rich": {"r²SCAN": 2.0, "PBEsol": 2.03, "RPBE": 1.77, "optB86b-vdW": 1.87}, "Al-rich": {"r²SCAN": 3.28, "PBEsol": 3.15, "RPBE": 2.89, "optB86b-vdW": 2.98}}, "activation energy with equilibrium vacancies, eV": {"Ru-rich": {"r²SCAN": 3.4, "PBEsol": 3.29, "RPBE": 3.01, "optB86b-vdW": 3.14}, "Al-rich": {"r²SCAN": 4.68, "PBEsol": 4.4, "RPBE": 4.13, "optB86b-vdW": 4.25}}, "binding energy of the lowest pair, eV": {"r²SCAN": 0.43, "PBEsol": 0.38, "RPBE": 0.34, "optB86b-vdW": 0.31}, "activation energy at a fixed concentration of vacancies, eV": {"r²SCAN": 1.4, "PBEsol": 1.26, "RPBE": 1.23, "optB86b-vdW": 1.27}, "the path's highest hop that moves the guest": {"in which": "the guest moves 1.95 Å", "its top over the lowest pair, eV": {"r²SCAN": 0.33, "PBEsol": 0.31, "RPBE": 0.32, "optB86b-vdW": 0.32}}, "directions": "That barrier is for travel within the (0 0 1) plane or any equivalent. A vacancy that goes further than 5.0 Å from the guest wasn't tried, and might open more directions at that barrier.", "migration barrier in all three dimensions (an upper bound), eV": {"r²SCAN": 4.0, "PBEsol": 3.87, "RPBE": 3.54, "optB86b-vdW": 3.67}, "agreement": "r²SCAN, PBEsol, RPBE and optB86b-vdW put the migration barrier from 1.58 to 1.83 eV, a spread of 14% of r²SCAN's value."}, "rates": {"about": "Each is log₁₀ of a rate in s⁻¹, as ν exp(−E/kT) with that functional's energy. ν is 6.8 THz, the frequency in a sine-shaped well of the limiting hop's r²SCAN height, length and mass. That leaves out the entropy and the number of equivalent hops, which can add two or more decades, and an error of 0.1 eV is 0.75 decades at 400 °C.", "one pair's passages over the highest saddle": {"100 °C": {"r²SCAN": -11.9, "PBEsol": -9.3, "RPBE": -8.5, "optB86b-vdW": -8.5}, "400 °C": {"r²SCAN": -0.9, "PBEsol": 0.6, "RPBE": 1.0, "optB86b-vdW": 1.0}, "800 °C": {"r²SCAN": 4.2, "PBEsol": 5.1, "RPBE": 5.4, "optB86b-vdW": 5.4}}}, "the lowest form, in r²SCAN": {"form": "The guest is on a site of Al, 0.38 Å from its centre. Empty site: Al (2.3 Å from the guest).", "guest's nearest atoms' distances, Å": {"Ru": [2.63, 2.73, 2.73, 2.76, 2.91], "Al": [2.76, 2.76, 2.89, 2.93, 2.93, 3.06, 3.25, 3.25]}, "guest's Bader charge, e": 1.42, "guest's Bader volume, Å³": 13.4, "guest's moment, μB": 0.0, "relaxation volume, Å³": 5.4, "atoms around the guest (x y z from it, Å)": "Ru -1.39 1.39 1.75; Ru -1.40 -1.75 1.56; Ru 1.75 1.40 1.56; Ru 0.23 -0.23 -2.74; Al 1.85 1.45 -1.45; Al -1.45 -1.85 -1.45; Al 1.79 -1.79 -1.39; Ru 1.75 -1.75 1.53; Al -2.91 -0.18 0.24; Al 0.18 2.91 0.24; Al 0.23 -0.23 3.05; Al 3.24 -0.19 0.26; Al 0.19 -3.24 0.26"}, "the highest saddle, in r²SCAN": {"on a hop in which": "an atom of Al moves 2.68 Å", "that atom's nearest atoms' distances, Å": {"Ru": [2.42, 2.53, 2.85, 3.07], "Al": [2.51, 2.51, 2.74], "Y": [2.75]}, "guest's nearest atoms' distances, Å": {"Ru": [2.64, 2.67, 2.68, 2.72, 2.8], "Al": [2.75, 2.78, 2.78, 2.83, 2.93, 3.02, 3.04, 3.08]}, "guest's Bader charge, e": 1.31, "guest's Bader volume, Å³": 12.8, "guest's moment, μB": 0.0, "relaxation volume, Å³": 7.6, "atoms around the guest (x y z from it, Å)": "Ru -1.55 -1.59 1.44; Ru 1.67 1.57 1.37; Ru -1.56 1.62 1.45; Ru 1.65 -1.58 1.48; Al 2.44 -0.94 -0.83; Al -1.58 -1.63 -1.60; Al -1.58 1.65 -1.59; Ru 0.08 0.01 -2.79; Al 1.73 1.60 -1.56; Al 0.06 0.03 2.93; Al 0.12 -3.01 0.06; Al -3.04 0.02 0.11; Al 0.07 3.08 0.09"}, "path": {"about": "Energies here are r²SCAN's with the quicker settings, over form A, which is the lowest with the final ones. These hops can be repeated without end, and each round advances the guest by 1.54 Å along [1 0 0] on average.", "forms": {"A": {"energy, eV": 0.0, "form": "The guest is on a site of Al, 0.38 Å from its centre. Empty site: Al (2.3 Å from the guest)."}, "B": {"energy, eV": 0.92, "form": "The guest is on a site of Al, 0.08 Å from its centre. Empty site: Al (3.0 Å from the guest)."}}, "hops": [{"from": "A", "to": "B", "in which": "an atom of Al moves 2.68 Å", "top, eV": 1.84}, {"from": "B", "to": "A", "in which": "an atom of Al moves 2.68 Å", "top, eV": 1.84}, {"from": "A", "to": "A", "in which": "the guest moves 1.95 Å", "top, eV": 0.36}]}, "notes_on_the_results": {"doubts": ["A host atom's hop limits the path, and atoms can take wrong sites well under its top. Cycles with two host atoms on wrong sites weren't tried, so the barrier is an upper bound."]}, "run_times": ["r²SCAN relaxation of the perfect supercell, in our DFT code (125 atoms): 48 s on 16 vCPUs (AMD EPYC).", "r²SCAN single points at the full cutoff, on the fine mesh with a search for lower electronic states, and on the coarse mesh, in our DFT code, 7 runs (124 to 125 atoms): 28 to 32 s each on one H100.", "single points in PBEsol, RPBE, optB86b-vdW, in our DFT code, 4 runs (124 to 125 atoms): 11 to 20 s each on one H100.", "relaxations of a reference crystal or molecule in each functional, in our DFT code, 8 runs (1 to 5 atoms): 5 to 53 s each on 8 vCPUs (AMD EPYC).", "a search for forms and paths with the learned potential PET-MAD-S 1.6, which only proposes structures (124 atoms): 869 s on 8 vCPUs (Intel Xeon).", "a stretch of the search for the lowest path, which is many r²SCAN relaxations and elastic bands, in our DFT code (124 atoms): 208 s on one H100.", "a search for single sites' forms with the learned potential PET-MAD-S 1.6, which only proposes structures, 2 runs (124 to 125 atoms): 119 to 643 s each on 4 vCPUs (AMD EPYC).", "r²SCAN relaxations of one site, in our DFT code, 2 runs (124 to 125 atoms): 123 to 258 s each on 8 vCPUs (AMD EPYC, AMD EPYC 9755)."]}